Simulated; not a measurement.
{"material": "amorphous As₂₂Ge₁₅Se₄₄Te₁₉", "family": "selector and phase-change alloys", "design": {"base": "Se", "second": "As", "second_percent": 22, "third": "Ge", "third_percent": 15, "fourth": "Te", "fourth_percent": 19}, "nominal_atomic_percent": {"As": 22.0, "Ge": 15.0, "Se": 44.0, "Te": 19.0}, "method": "One cell of this glass, which learned potentials quenched from the melt and DFT then relaxed. One cell's values scatter about the glass's. The melts were cooled under a load, which was chosen to bring six trial glasses near their measured densities. So fast a quench leaves more disorder than a real glass has, and the composition may really crystallise or unmix. VASP then calculated the cells in r²SCAN+rVV10 at one k-point, without spin. A cell counts as relaxed if no force is over 0.15 eV/Å. A learned potential proposes how the ions follow a strain or a field, and directions in which it slides are pinned. That can leave one cell's modulus a fifth too high. The moduli are Voigt's averages, an upper bound. Neighbours are counted within 0.4 Å of the sum of their covalent radii but not across four-membered rings, and their means are over the atoms. The mean bond length averages each kind of bond's median. The formation energy is from the elements' crystals and molecules, whose runs had their own cutoff and k-meshes, with no correction. The electrons' responses are plain r²SCAN's. The spectrum is of independent electrons on a finer mesh, with the empty bands raised by HSE06's shift. Tauc's line is fitted where α is 100,000 to 400,000 per cm. The index is at 1550 nm, from that spectrum alone. The index leaves out the defects' absorption, below the Tauc gap or under 0.25 eV in r²SCAN. A nearly gapless cell's index can be a fifth from the others'.", "check_against_measurements": {"summary": "Against measurements on chalcogenide films and glasses, this method's mean error, and its root-mean-square error in a change, were: density 3% low and 4% (32 cases, and 1 with no value); Young's modulus 14% low and 20% (32 cases); index 7% high and 11% (18 cases); dielectric constant κ 4% high and 24% (8 cases, and 2 with no value); Tauc gap 22% low and 29% (27 cases). Over amorphous materials of all sorts, they were 1% high and 2% for 50 bond lengths, and 1% high and 13% for 53 coordination numbers. Between like materials the Tauc gap did no better than predicting no change. There were too few cases to judge dielectric constant κ. No formation energy or thermal conductivity was compared.", "properties": {"density": {"bar": "met", "least_change_taken_as_resolved": "10%"}, "Young's modulus": {"bar": "missed, with an error in a change of 20%, against a bar of 13% and 44% for predicting no change", "least_change_taken_as_resolved": "22%"}, "refractive index": {"bar": "missed, with an error in a change of 11%, against a bar of 3.5% and 22% for predicting no change", "least_change_taken_as_resolved": "13%"}, "mean bond length": {"bar": "missed, with an error in a change of 2.7% among films, against a bar of 2% and 22% for predicting no change", "least_change_taken_as_resolved": "4%"}, "mean coordination number": {"bar": "missed, with an error in a change of 13% (15% among films), against a bar of 10% and 69% for predicting no change", "least_change_taken_as_resolved": "17%"}}, "failed": {"Tauc gap, between like materials": "an error in a change of 29%, against a bar of 9% and 24% for predicting no change"}}, "atoms_in_the_cell": {"As": 22, "Ge": 15, "Se": 44, "Te": 19}, "density_g_per_cm3": 4.486, "youngs_modulus_gpa": 11.759, "mean_coordination": 2.54, "mean_bond_length_angstrom": 2.475, "formation_energy_ev_per_atom": -0.06, "static_dielectric_constant": 10.886, "refractive_index": 2.855, "tauc_gap_ev": 1.365, "bulk_modulus_gpa": 11.772, "shear_modulus_gpa": 4.409, "electronic_dielectric_constant": 7.732, "hse06_gap_between_levels_at_gamma_ev": 1.656, "failures": [], "structure_from_the_learned_potential": {"cubic_cell_side_angstrom": 14.596, "positions_angstrom": {"As": [[12.405, 6.908, 10.825], [4.574, 12.025, 10.865], [12.108, 6.875, 13.254], [2.087, 14.304, 9.428], [12.121, 11.55, 1.664], [11.079, 4.821, 10.454], [5.166, 11.71, 4.101], [2.377, 4.231, 12.781], [11.491, 2.824, 13.463], [7.428, 14.393, 8.729], [12.856, 10.557, 5.415], [11.585, 0.16, 3.789], [8.842, 6.562, 0.174], [1.033, 2.621, 14.112], [10.215, 8.121, 11.065], [5.478, 8.119, 1.149], [8.027, 11.263, 6.21], [11.308, 5.006, 7.979], [0.956, 7.729, 4.06], [6.295, 6.145, 9.185], [11.157, 7.428, 4.891], [4.352, 6.49, 10.772]], "Ge": [[11.104, 14.039, 6.09], [0.695, 6.686, 0.38], [5.466, 4.195, 6.232], [0.391, 7.583, 7.384], [4.132, 0.901, 12.742], [13.628, 1.358, 8.264], [13.677, 11.919, 3.526], [9.188, 1.948, 13.739], [4.29, 13.674, 1.415], [3.796, 2.037, 7.538], [11.272, 7.433, 7.377], [0.874, 3.777, 8.72], [8.85, 4.79, 5.248], [10.299, 3.685, 1.982], [11.316, 13.71, 13.483]], "Se": [[10.649, 5.999, 1.675], [13.108, 8.794, 8.17], [5.635, 0.199, 14.434], [13.158, 13.187, 0.256], [12.232, 0.915, 12.235], [3.921, 8.699, 9.989], [9.108, 1.108, 9.874], [11.984, 12.067, 7.071], [4.577, 3.257, 12.72], [4.071, 11.376, 0.638], [13.92, 14.244, 3.933], [14.39, 13.794, 8.81], [2.289, 8.975, 6.841], [5.791, 13.877, 3.253], [8.783, 7.125, 4.892], [14.053, 6.837, 2.38], [2.902, 2.882, 9.558], [10.828, 9.767, 4.373], [5.046, 14.447, 10.733], [1.033, 8.676, 13.749], [8.2, 3.099, 0.994], [9.084, 5.995, 11.147], [7.941, 12.145, 9.493], [7.034, 6.471, 1.797], [6.103, 2.579, 7.882], [7.382, 10.691, 3.946], [2.137, 14.487, 2.033], [10.482, 12.783, 2.946], [6.843, 3.926, 4.35], [10.69, 11.887, 12.106], [12.074, 2.333, 1.155], [9.018, 4.407, 7.589], [10.59, 3.446, 4.338], [9.33, 14.316, 0.044], [3.37, 3.307, 5.592], [3.034, 6.539, 3.626], [3.096, 14.421, 7.207], [13.9, 5.314, 13.634], [14.529, 6.139, 5.575], [5.131, 6.37, 7.084], [11.355, 1.261, 7.616], [13.748, 2.897, 10.105], [2.409, 11.892, 9.735], [0.243, 2.691, 6.691]], "Te": [[13.141, 9.29, 13.571], [9.593, 9.004, 8.624], [6.038, 6.893, 12.78], [9.605, 9.046, 0.712], [4.837, 8.372, 3.8], [7.12, 10.249, 0.461], [2.945, 11.666, 12.89], [1.529, 11.109, 3.228], [7.709, 2.427, 11.622], [8.454, 13.981, 6.141], [1.591, 0.449, 12.845], [5.522, 11.8, 6.762], [1.647, 11.281, 6.01], [6.937, 9.506, 12.182], [8.243, 12.695, 11.991], [6.472, 8.8, 9.177], [2.99, 5.508, 0.453], [1.315, 6.239, 9.375], [2.468, 2.423, 1.76]]}}, "structure_relaxed_by_dft": {"cubic_cell_side_angstrom": 14.731, "positions_angstrom": {"As": [[12.435, 6.967, 10.843], [4.512, 12.263, 11.085], [12.045, 6.883, 13.275], [1.965, 14.438, 9.609], [12.143, 11.54, 1.638], [11.285, 4.764, 10.454], [5.329, 11.964, 4.518], [2.241, 4.188, 12.868], [11.597, 2.911, 13.539], [7.748, 13.913, 9.84], [12.961, 10.571, 5.361], [11.85, 0.131, 3.651], [8.817, 6.649, 0.246], [0.951, 2.648, 14.336], [10.165, 8.045, 10.978], [5.436, 8.217, 1.187], [8.458, 12.067, 6.719], [11.506, 4.939, 7.949], [0.931, 7.738, 3.949], [6.376, 6.352, 9.224], [11.288, 7.395, 4.847], [4.388, 6.682, 10.811]], "Ge": [[11.303, 14.232, 5.939], [0.575, 6.87, 0.269], [5.647, 4.065, 6.364], [0.3, 7.514, 7.303], [4.006, 0.933, 13.045], [13.763, 1.306, 8.305], [13.806, 11.891, 3.443], [9.321, 2.062, 13.979], [4.503, 13.812, 1.541], [3.893, 1.984, 7.706], [11.38, 7.358, 7.323], [0.945, 3.703, 8.815], [8.985, 4.713, 5.303], [10.475, 3.856, 2.002], [11.221, 13.88, 13.721]], "Se": [[10.687, 6.194, 1.717], [13.195, 8.768, 8.123], [5.678, 0.27, 14.613], [13.147, 13.149, 0.149], [12.324, 0.898, 12.495], [3.955, 8.887, 10.075], [9.201, 1.127, 10.167], [12.067, 12.179, 6.915], [4.469, 3.28, 12.972], [4.156, 11.535, 0.71], [14.148, 14.229, 3.704], [14.484, 13.837, 8.78], [2.213, 8.917, 6.831], [6.189, 13.859, 3.218], [8.898, 7.061, 4.966], [14.049, 7.049, 2.252], [3.014, 2.928, 9.688], [10.901, 9.75, 4.387], [4.854, 14.693, 10.993], [0.78, 8.86, 13.69], [8.349, 3.349, 1.006], [9.198, 5.827, 11.083], [9.302, 12.339, 8.992], [7.073, 6.706, 1.943], [6.224, 2.428, 8.016], [7.021, 10.367, 4.095], [2.357, 14.648, 2.171], [10.63, 12.843, 2.969], [7.003, 3.746, 4.45], [10.267, 12.127, 12.393], [12.304, 2.642, 1.113], [9.191, 4.351, 7.648], [10.773, 3.469, 4.335], [9.518, 14.722, 0.392], [3.492, 3.268, 5.751], [2.922, 6.619, 3.336], [3.065, 14.528, 7.427], [13.935, 5.463, 13.655], [14.566, 6.114, 5.478], [5.513, 6.353, 6.964], [11.511, 1.172, 7.648], [13.975, 2.771, 10.195], [2.292, 12.069, 10.047], [0.31, 2.658, 6.782]], "Te": [[13.009, 9.32, 13.692], [9.598, 8.855, 8.51], [6.248, 7.02, 12.714], [9.61, 9.16, 0.68], [4.887, 8.653, 3.76], [7.119, 10.34, 0.406], [2.966, 11.839, 13.161], [1.564, 11.091, 3.297], [7.844, 2.458, 11.849], [8.72, 14.492, 5.812], [1.476, 0.408, 13.19], [5.898, 12.595, 7.063], [1.576, 11.241, 6.069], [6.92, 9.715, 12.296], [7.876, 13.023, 12.346], [6.439, 9.004, 9.089], [2.835, 5.596, 0.374], [1.331, 6.202, 9.278], [2.492, 2.447, 1.778]]}}, "run_times": ["melt and quench on a learned NEP in LAMMPS, and an anneal on PET-MAD-S 1.6, 6 runs (100 atoms): 754 to 1,380 s each on 4 vCPUs (AMD EPYC).", "r²SCAN+rVV10 relaxation in VASP, 6 runs (100 atoms): 499 to 1,626 s each on 16 vCPUs (AMD EPYC).", "r²SCAN response to a field in VASP, 4 runs (100 atoms): 1,269 to 2,968 s each on 16 vCPUs (AMD EPYC, Intel Xeon).", "r²SCAN+rVV10 force constants in VASP, 4 runs (100 atoms): 505 to 606 s each on 16 vCPUs (AMD EPYC, Intel Xeon).", "r²SCAN+rVV10 elastic constants in VASP, 6 runs (100 atoms): 985 to 1,586 s each on 16 vCPUs (AMD EPYC, Intel Xeon).", "HSE06 levels in VASP, 4 runs (100 atoms): 171 to 206 s each on 16 vCPUs (AMD EPYC, Intel Xeon).", "r²SCAN optical spectrum in VASP, 4 runs (100 atoms): 473 to 703 s each on 16 vCPUs (AMD EPYC, Intel Xeon)."]}